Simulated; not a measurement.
{"material": "amorphous SiO₂/largely crystalline HfO₂ with an oxide layer of 75% Ti and 25% Be", "family": "dipole layers between amorphous silica and largely crystalline hafnia", "design": {"dopant": "Ti", "codopant": "Be", "share": 25}, "added_cations_1e14_per_cm2": {"Be": 1.81, "Ti": 5.44}, "method": "Learned potentials made this structure. NEP89 quenched the two films, and PET-MAD relaxed them, and then, with every mass set to 25 u, melted the middle of the stack at 5000 K, held it at 3200 K for 4.5 ps, cooled it to 1400 K in 9 ps and then to 100 K, and relaxed it. r²SCAN at 500 eV (PAW, Γ point, dipole correction) then relaxed it for up to 12 steps, towards 0.12 eV/Å. Atoms tagged 0 stayed where the potentials put them, and those tagged 2 moved as one body. The undoped stacks' and crystalline oxides' values were calculated beforehand in the DFT code, with the same PAW files. A threshold shift is the vacuum step of a blank, which is the same stack with a layer of HfO₂, less this stack's.", "check_against_measurements": "This method missed its check: for six elements, differences between mean shifts were 0.32 V off, where 0.25 was allowed and predicting no change gives 0.44. That supports a large change's direction, and not its size. The other quantities are unchecked. No measured shift was compared for Be. Measured with Ti alone, in other stacks: about +0.25 V for 1 nm of its oxide (Maeng et al., Applied Physics Letters 96, 082905, 2010).", "limits": "There is no silicon channel, gate metal or fixed charge, and the layer was put at the interface by hand. The potentials have no explicit long-range electrostatics. PET-MAD's energies favour large dipoles more than r²SCAN's do, so it probably exaggerates differences between layers. The slab's free faces can set its gap. The melt's height is fixed by an assumed volume for each oxide, which the added thickness mostly repeats.", "note": "This is one small glass. Its step scatters from glass to glass by 0.6 to 1.2 V, depending on the layer, so only the mean of many is a prediction. A state's shares are as the DFT code divides it among the atoms, and another division would give other shares.", "zero_of_the_shifts": "The blank only adds HfO₂ to HfO₂, which should shift nothing, yet its vacuum step lies 0.26 ± 0.05 V from that of the stack with no layer, for an unknown cause. So the zero of these shifts is unsure by about that much, and those from the blank were mostly more negative than the measured ones. This layer's mean shift is negative from the blank and positive from the stack with no layer, so the calculation doesn't show which way it moves a threshold.", "threshold_shift_of_all_cells_V": {"mean": -0.066, "standard_error": 0.066, "cells": 126, "mean_from_the_stack_with_no_layer": 0.199}, "r2SCAN": {"vacuum_step_hafnia_less_silica_eV": -1.126, "slab_gap_eV": 3.024, "highest_filled_state_shares": {"O": 0.95, "Si": 0.0, "Hf": 0.05, "Be": 0.0, "Ti": 0.0}, "lowest_empty_state_shares": {"O": 0.21, "Si": 0.0, "Hf": 0.06, "Be": 0.0, "Ti": 0.73}, "threshold_shift_V": -0.873, "largest_force_left_eV_per_angstrom": 0.032, "dopants": {"Be": {"effective_coordination_number": 3.25, "oxygen_bond_angstrom": 1.555, "share_of_its_oxygens_on_Si": 0.5, "share_of_its_oxygens_on_Hf": 0.67}, "Ti": {"effective_coordination_number": 4.79, "oxygen_bond_angstrom": 1.9, "share_of_its_oxygens_on_Si": 0.25, "share_of_its_oxygens_on_Hf": 0.79}}, "Si_O_Si_bridges": 42, "oxygens_on_one_Si": 12, "O_O_bonds": 0}, "HSE06_on_that_structure": {"vacuum_step_hafnia_less_silica_eV": -1.221, "slab_gap_eV": 4.262}, "structure_from_the_learned_potentials": {"cell_angstrom": [10.5, 10.5, 28.0], "elements": "O O O O Si O O Si O O O Si O O Si O O Si O O O O O O O O O O Si O Si O Si O O Si O Si O O O O Si O Si O O Si O O Si Si Si O O Si O O O O O Si Si O Si Si O Si Si Si O O O O O O O O O O O Hf Hf O Hf Hf O O O O O O O O O O O O O Hf O Hf O Hf O O O Hf O O O O Hf O O O O O Hf O Hf O Hf Hf Hf Hf Hf Hf Hf Hf O O O Hf Hf O O Hf O O O Hf O Hf Be Ti Ti O O Ti Ti O Ti O O Be Ti O O O O O O O O O", "tags": "1011110101001111001100110100100110001000100101010101011100000001010010011121111122212121112221212222221212111222111122121121111121221222222211121111111111111111111111", "positions_angstrom": [[1.308, 1.807, 9.798], [8.316, 8.392, 5.196], [4.341, 4.896, 9.188], [0.134, 2.86, 11.869], [1.649, 2.562, 11.207], [2.337, 1.899, 12.506], [6.318, 6.711, 5.018], [4.278, 3.607, 10.182], [1.421, 1.264, 5.272], [6.651, 0.663, 10.032], [6.534, 1.057, 5.697], [5.37, 5.598, 5.709], [4.33, 9.938, 10.006], [5.375, 3.682, 11.378], [7.697, 10.153, 10.802], [9.146, 0.232, 11.24], [9.181, 1.003, 5.338], [1.27, 0.757, 8.569], [6.972, 9.522, 12.138], [7.987, 3.72, 11.994], [0.269, 9.429, 5.472], [5.67, 9.144, 5.504], [8.207, 7.263, 11.957], [3.55, 7.466, 8.962], [2.613, 5.385, 7.313], [7.761, 5.15, 17.501], [7.86, 4.992, 7.874], [8.038, 2.604, 7.054], [9.904, 8.299, 15.413], [3.978, 0.631, 5.473], [2.709, 4.539, 5.928], [9.052, 6.316, 9.606], [4.026, 8.366, 10.245], [3.137, 3.019, 6.226], [5.168, 0.045, 7.77], [8.206, 8.943, 8.097], [1.145, 9.829, 9.388], [0.126, 0.5, 5.855], [1.202, 4.577, 5.336], [2.591, 0.856, 7.642], [1.063, 9.881, 12.232], [9.595, 8.329, 7.518], [6.825, 8.054, 5.779], [5.178, 7.651, 11.1], [2.78, 1.459, 6.141], [4.54, 2.132, 9.456], [8.992, 4.563, 5.534], [9.46, 6.754, 11.103], [10.44, 6.802, 5.544], [6.293, 3.284, 13.941], [10.389, 5.257, 6.017], [1.124, 9.07, 10.807], [3.793, 6.082, 8.153], [0.114, 7.852, 10.906], [9.436, 3.744, 9.77], [6.46, 4.077, 12.538], [3.939, 5.173, 5.041], [8.042, 10.459, 7.531], [7.034, 8.044, 7.408], [0.086, 0.824, 7.468], [4.993, 6.322, 7.11], [9.786, 8.22, 5.903], [7.77, 4.099, 6.524], [8.031, 8.985, 9.689], [9.235, 4.966, 8.743], [5.188, 0.628, 9.301], [6.305, 4.276, 5.866], [5.329, 0.082, 6.147], [9.467, 3.919, 11.399], [7.97, 1.132, 6.419], [10.423, 5.112, 7.651], [2.653, 8.516, 11.148], [4.838, 5.249, 17.236], [9.772, 3.81, 19.374], [5.704, 7.037, 22.928], [9.758, 6.937, 18.948], [4.586, 3.528, 19.227], [5.706, 0.239, 14.71], [4.542, 0.158, 19.224], [7.931, 0.138, 15.748], [8.467, 1.786, 21.166], [1.747, 8.783, 22.554], [4.333, 0.034, 21.455], [3.426, 10.374, 13.509], [9.58, 3.536, 21.455], [6.081, 5.164, 18.895], [5.745, 5.28, 20.972], [3.097, 0.12, 15.935], [7.207, 3.488, 19.258], [4.804, 8.65, 17.191], [8.146, 7.032, 22.98], [2.894, 0.034, 22.979], [3.218, 5.284, 21.167], [0.722, 1.185, 14.562], [0.453, 7.036, 22.926], [9.881, 1.805, 17.516], [5.704, 3.533, 22.93], [0.496, 8.782, 20.969], [2.894, 3.533, 22.982], [1.746, 5.283, 22.554], [8.145, 0.033, 22.979], [6.999, 8.782, 22.556], [2.207, 2.093, 17.767], [1.747, 1.781, 22.555], [1.728, 7.13, 18.724], [0.495, 5.284, 20.968], [9.714, 10.224, 19.306], [0.549, 8.84, 18.776], [4.571, 7.051, 19.352], [3.217, 1.785, 21.166], [8.469, 8.783, 21.165], [8.466, 5.285, 21.164], [8.59, 0.145, 17.633], [4.783, 1.842, 17.206], [3.04, 7.475, 15.92], [0.659, 7.585, 14.795], [8.145, 3.535, 22.982], [5.745, 1.776, 20.972], [3.629, 3.488, 17.187], [0.494, 1.775, 20.97], [9.914, 0.356, 13.104], [7.419, 2.136, 17.25], [6.997, 1.782, 22.556], [5.975, 8.816, 18.812], [4.234, 9.089, 15.061], [0.646, 5.3, 18.808], [0.466, 2.684, 16.157], [7.437, 2.117, 15.105], [4.332, 3.535, 21.459], [5.964, 1.846, 18.87], [2.894, 7.033, 22.98], [5.745, 8.781, 20.972], [10.194, 9.184, 16.834], [9.583, 0.034, 21.453], [6.997, 5.283, 22.557], [3.217, 8.784, 21.165], [0.454, 3.536, 22.924], [4.332, 7.036, 21.456], [5.705, 0.035, 22.928], [0.453, 0.034, 22.926], [8.062, 1.059, 13.476], [3.466, 6.8, 17.704], [9.3, 9.254, 14.161], [9.583, 7.034, 21.453], [2.628, 9.239, 12.739], [8.684, 3.506, 17.928], [7.114, 9.89, 14.125], [6.99, 6.966, 19.065], [6.263, 5.672, 12.782], [6.448, 7.443, 12.429], [2.565, 1.339, 14.247], [10.412, 4.417, 17.105], [8.336, 6.98, 17.676], [2.735, 3.683, 10.76], [2.58, 2.945, 15.391], [2.118, 7.482, 14.7], [3.23, 0.552, 17.752], [6.054, 8.238, 14.143], [2.396, 4.922, 17.91], [2.128, 9.853, 18.473], [7.665, 8.717, 17.619], [3.051, 8.069, 13.655], [7.051, 0.146, 18.968], [9.181, 2.986, 15.238], [8.851, 7.167, 15.911], [10.046, 5.389, 11.787]]}, "structure_after_r2SCAN": {"cell_angstrom": [10.5, 10.5, 28.0], "elements": "O O O O Si O O Si O O O Si O O Si O O Si O O O O O O O O O O Si O Si O Si O O Si O Si O O O O Si O Si O O Si O O Si Si Si O O Si O O O O O Si Si O Si Si O Si Si Si O O O O O O O O O O O Hf Hf O Hf Hf O O O O O O O O O O O O O Hf O Hf O Hf O O O Hf O O O O Hf O O O O O Hf O Hf O Hf Hf Hf Hf Hf Hf Hf Hf O O O Hf Hf O O Hf O O O Hf O Hf Be Ti Ti O O Ti Ti O Ti O O Be Ti O O O O O O O O O", "tags": "1011110101001111001100110100100110001000100101010101011100000001010010011121111122212121112221212222221212111222111122121121111121221222222211121111111111111111111111", "positions_angstrom": [[1.25, 1.808, 9.778], [8.316, 8.392, 5.196], [4.347, 4.921, 9.184], [0.069, 2.838, 11.852], [1.592, 2.614, 11.143], [2.358, 1.973, 12.386], [6.318, 6.711, 5.018], [4.204, 3.617, 10.139], [1.421, 1.264, 5.272], [6.611, 0.7, 9.993], [6.534, 1.057, 5.697], [5.37, 5.598, 5.709], [4.276, 9.972, 9.982], [5.282, 3.659, 11.342], [7.67, 10.186, 10.727], [9.128, 0.278, 11.098], [9.181, 1.003, 5.338], [1.27, 0.757, 8.569], [6.942, 9.521, 12.035], [7.908, 3.757, 11.945], [0.269, 9.429, 5.472], [5.67, 9.144, 5.504], [8.175, 7.246, 11.941], [3.514, 7.493, 8.892], [2.613, 5.385, 7.313], [7.663, 5.18, 17.237], [7.86, 4.992, 7.874], [8.038, 2.604, 7.054], [9.836, 8.302, 15.175], [3.978, 0.631, 5.473], [2.709, 4.539, 5.928], [9.058, 6.315, 9.604], [3.98, 8.394, 10.173], [3.137, 3.019, 6.226], [5.168, 0.045, 7.77], [8.206, 8.943, 8.097], [1.12, 9.811, 9.328], [0.126, 0.5, 5.855], [1.202, 4.577, 5.336], [2.591, 0.856, 7.642], [1.054, 9.968, 12.125], [9.595, 8.329, 7.518], [6.825, 8.054, 5.779], [5.142, 7.669, 10.999], [2.78, 1.459, 6.141], [4.468, 2.146, 9.415], [8.992, 4.563, 5.534], [9.44, 6.748, 11.107], [10.44, 6.802, 5.544], [6.165, 3.304, 13.86], [10.389, 5.257, 6.017], [1.081, 9.076, 10.754], [3.793, 6.082, 8.153], [0.077, 7.865, 10.925], [9.42, 3.742, 9.765], [6.369, 4.095, 12.47], [3.939, 5.173, 5.041], [8.042, 10.459, 7.531], [7.034, 8.044, 7.408], [0.086, 0.824, 7.468], [4.993, 6.322, 7.11], [9.786, 8.22, 5.903], [7.77, 4.099, 6.524], [7.992, 8.972, 9.675], [9.235, 4.966, 8.743], [5.144, 0.655, 9.282], [6.305, 4.276, 5.866], [5.329, 0.082, 6.147], [9.408, 3.922, 11.391], [7.97, 1.132, 6.419], [10.423, 5.112, 7.651], [2.607, 8.517, 11.064], [4.754, 5.282, 16.989], [9.68, 3.843, 19.119], [5.6, 7.067, 22.667], [9.659, 6.96, 18.664], [4.501, 3.564, 18.976], [5.701, 0.266, 14.587], [4.458, 0.19, 18.977], [7.961, 0.16, 15.535], [8.362, 1.816, 20.904], [1.642, 8.813, 22.293], [4.228, 0.064, 21.194], [3.463, 10.447, 13.323], [9.476, 3.566, 21.194], [6.002, 5.203, 18.641], [5.64, 5.31, 20.711], [3.035, 0.16, 15.735], [7.119, 3.528, 19.014], [4.75, 8.693, 16.949], [8.041, 7.062, 22.719], [2.79, 0.063, 22.718], [3.113, 5.314, 20.905], [0.723, 1.21, 14.404], [0.349, 7.066, 22.665], [9.814, 1.853, 17.277], [5.6, 3.563, 22.668], [0.392, 8.812, 20.708], [2.79, 3.563, 22.721], [1.642, 5.313, 22.293], [8.041, 0.063, 22.717], [6.894, 8.812, 22.294], [2.128, 2.136, 17.56], [1.642, 1.811, 22.293], [1.638, 7.141, 18.506], [0.39, 5.314, 20.707], [9.657, 10.252, 19.058], [0.476, 8.848, 18.535], [4.492, 7.09, 19.096], [3.113, 1.815, 20.904], [8.364, 8.813, 20.904], [8.362, 5.314, 20.903], [8.533, 0.186, 17.436], [4.705, 1.881, 16.973], [2.955, 7.524, 15.734], [0.574, 7.512, 14.608], [8.041, 3.565, 22.721], [5.64, 1.805, 20.711], [3.564, 3.531, 16.964], [0.39, 1.805, 20.709], [9.877, 0.465, 12.959], [7.349, 2.152, 17.028], [6.893, 1.812, 22.295], [5.896, 8.855, 18.57], [4.19, 9.121, 14.892], [0.548, 5.335, 18.559], [0.399, 2.733, 15.93], [7.372, 2.11, 14.913], [4.227, 3.565, 21.197], [5.886, 1.878, 18.63], [2.79, 7.063, 22.718], [5.641, 8.811, 20.711], [10.135, 9.154, 16.605], [9.478, 0.064, 21.192], [6.893, 5.313, 22.295], [3.113, 8.814, 20.904], [0.35, 3.565, 22.663], [4.228, 7.065, 21.194], [5.6, 0.065, 22.667], [0.349, 0.064, 22.665], [7.982, 1.074, 13.275], [3.367, 6.804, 17.484], [9.305, 9.303, 13.941], [9.478, 7.064, 21.192], [2.604, 9.34, 12.604], [8.593, 3.555, 17.683], [7.093, 9.89, 13.982], [6.909, 6.998, 18.794], [6.164, 5.686, 12.699], [6.397, 7.443, 12.333], [2.572, 1.372, 14.108], [10.31, 4.469, 16.854], [8.239, 7.026, 17.398], [2.636, 3.752, 10.643], [2.532, 3.003, 15.19], [2.042, 7.532, 14.517], [3.14, 0.598, 17.547], [5.991, 8.26, 14.008], [2.3, 4.949, 17.667], [2.056, 9.855, 18.223], [7.582, 8.769, 17.389], [2.972, 8.155, 13.503], [6.975, 0.185, 18.745], [9.124, 2.979, 14.985], [8.687, 7.238, 15.613], [10.02, 5.376, 11.789]]}, "run_times": ["melt and quench of 2 cells with the learned potential PET-MAD, 64 runs (166 atoms): 2,324 to 5,666 s each on 4 vCPUs (AMD EPYC, Intel Xeon).", "r²SCAN relaxation, 128 runs (166 atoms): 115 to 806 s each on 16 vCPUs (AMD EPYC, Intel Xeon).", "HSE06 single point, 4 runs (166 atoms): 637 to 804 s each on 16 vCPUs (AMD EPYC, Intel Xeon)."]}